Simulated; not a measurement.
{"formula": "RbSbBrF3", "space_group": "P-1", "property": "doping limits", "method": {"name": "r²SCAN supercells of the charged native defects, at one k-point, corrected for their size, and set against HSE06's band edges", "program": "VASP 6.6.1, with our DFT code for the band edges and the permittivity, and pydefect 0.10.1 for the correction", "known_error": "Where two crystals' limits differed by 0.75 eV or more, the one with the lower value had reached the higher measured carrier density in 26 of 26 p-type pairs, mostly against three oxides, and 36 of 47 n-type ones, and in wide gaps the limits can be too hopeful by 0.7 eV or more."}, "notes": ["The limits are from vacancies of Rb, Sb, Br and F; the vacancy of a whole Sb₂Br₂F₆ ion; interstitial Rb, Sb, Br and F; the antisites F on Rb, F on Sb, Br on Rb, Br on Sb, Rb on F, Rb on Br, Sb on F, Sb on Br, Sb on Rb and Rb on Sb. Net charges are in brackets, with any spin. With its electrons paired, each is taken at its usual charges, or, if it has none, at growing charges of both signs, up to one that is too great for it, and beyond 4 only as far as its ions' full charges lead. Unpaired electrons are tried where one of those states has a level for them. A listed state needn't be the defect's stable one anywhere in the gap, and at a high charge may include carriers that the host traps beside it. No molecular ion was calculated as an interstitial. The supercell has 48 atoms, and its images lie 9.8 Å apart. There, at one mean-value k-point, away from Γ, VASP relaxed 133 defect structures with PBEsol, and then, with r²SCAN, each defect's best at each charge that it held. A relaxation stops, often at its first step in the second functional, once it is predicted to gain under 4 meV more in the first or 8 meV in the second, and that gain is counted. One that runs out of steps may have up to 50 meV left. The size correction (after Kumagai and Oba) uses a static permittivity of 5.6 to 10.1 by axis.", "The remaining notes are on the crystal's structure and ground state.", "The gap of a halide in r²SCAN is typically 25 to 35% too narrow, by our tests."], "structure": {"cell": {"a": 4.494, "b": 7.7, "c": 8.97, "alpha": 110.45, "beta": 100.04, "gamma": 104.07}, "sites": [["Rb", "2i", 0.0148, 0.189, 0.3504], ["Sb", "2i", 0.314, 0.6608, 0.2078], ["Br", "2i", 0.437, 0.2675, 0.0714], ["F", "2i", 0.2209, 0.2584, 0.6988], ["F", "2i", 0.305, 0.6232, 0.415], ["F", "2i", 0.3962, 0.9446, 0.3189]], "relaxed_in": "r²SCAN", "starting_structure": "a measured one from the Crystallography Open Database"}, "values": {"host_band_gap_eV": 4.77, "p_type_limit_above_valence_band_eV": null, "n_type_limit_below_conduction_band_eV": null, "growth_for_these_limits": "the best for each doping"}, "ground_state": {"method": "r²SCAN", "program": "our DFT code", "energy_above_hull_meV_per_atom": 0, "magnetic_order": "none"}, "notes_on_the_results": {"notes": ["A limit is the Fermi level at which the first of these native defects costs nothing, and says nothing of whether a dopant dissolves or is shallow. The growth may be as rich in Br and F as the element is at 0 K, and isn't limited by the hot gas.", "Aligned by the mean electrostatic potential, HSE06's valence-band top lies 0.40 eV below r²SCAN's, and its conduction-band bottom 0.19 eV above r²SCAN's, whose gap is 4.18 eV with the supercell's settings. These values leave out spin–orbit coupling, which narrows the ground state's gap by 0.08 eV. HSE06 can make a gap this wide too narrow, and both limits too hopeful. In our tests the limits were up to 0.7 eV too hopeful in main-group oxides and nitrides, and the gaps fell shortest in salts, while those of titanates and a tantalate were about right. The chemical potentials are bounded by the crystal's competing phases, calculated in our DFT code with r²SCAN at 0 K. Any lower form of its own formula is ignored.", "p-type limit: not settled, since the whole cell rearranged around Sb on Rb (4+), which might pin first. The structures that did settle put it at 0.79 eV or more, counted from the valence-band top into the gap. With the Fermi level at that value, the F vacancy (+) costs nothing. This is with chemical potentials, counted from the elements at 0 K, of −3.76 eV for Rb, −1.43 eV for Sb, −0.45 eV for Br and −2.85 eV for F, in equilibrium with solid Rb₃Sb₂Br₉ from the Materials Project, solid RbSb₄F₁₃ (structure by analogy) and solid RbSbF₆ from the Materials Project. The limit depends on how stable solid RbSb₄F₁₃ really is, for which only a predicted structure was used.", "In that growth, with the Fermi level at the valence-band top, the formation energies, in the order in which the donors would pin it, are −0.79 eV for the F vacancy (+), −1.44 eV for Sb on Rb (2+), −0.69 eV for the Br vacancy (+), −0.95 eV for the F vacancy (2+, spin 1/2), −0.70 eV for the Sb₂Br₂F₆ vacancy (2+), −0.46 eV for Rb on Br (2+), −0.63 eV for interstitial Sb (3+), −0.60 eV for Sb on F (4+), 0.12 eV for Sb on F (3+, spin 1/2), 0.66 eV for Sb on Br (3+, spin 1/2), 0.60 eV for interstitial Sb (2+, spin 1/2), 0.33 eV for interstitial Br (+), 1.12 eV for Sb on F (2+), 0.63 eV for interstitial Rb (+), 1.52 eV for Sb on Br (2+), 0.86 eV for Sb on Rb (+, spin 1/2), 2.58 eV for Rb on Br (+, spin 1/2), 2.92 eV for Sb on F (+, spin 1/2) and 3.35 eV for Sb on Br (+, spin 1/2). For interstitial F (+), interstitial Sb (5+), F on Rb (2+), F on Rb (4+), Br on Rb (2+), Rb on F (2+), Rb on F (4+), Rb on Br (4+), a lower form of Sb on F (2+), a lower form of Sb on F (4+), a lower form of Sb on Br (2+) and Sb on Br (4+) there is only a rough estimate from PBEsol, by which each would pin the Fermi level later. Around the F vacancy (+), its nearest Sb (at first 1.96 Å away) moves about 0.7 Å outwards.", "n-type limit: not settled, since the whole cell rearranged around the Sb vacancy (3−), one form of F on Rb (2−), F on Sb (4−) and one form of Br on Rb (2−), which might pin first. The structures that did settle put it at 1.55 eV or more, counted from the conduction-band bottom into the gap. With the Fermi level at that value, interstitial F (−) costs nothing. This is with chemical potentials, counted from the elements at 0 K, of −2.80 eV for Rb, 0.00 eV for Sb, −1.18 eV for Br and −3.41 eV for F, in equilibrium with elemental Sb, solid RbBr from the Materials Project and solid RbSbF₄ (structure by analogy).", "In that growth, with the Fermi level at the conduction-band bottom, the formation energies, in the order in which the acceptors would pin it, are −1.55 eV for interstitial F (−), −1.48 eV for the Rb vacancy (−), −2.42 eV for F on Rb (2−), −2.03 eV for Rb on Sb (2−), −1.99 eV for Br on Rb (2−), −0.66 eV for interstitial Br (−), −0.54 eV for the F vacancy (−), −0.87 eV for Sb on Br (2−), −0.39 eV for Sb on F (2−), 0.92 eV for Br on Sb (2−), 0.58 eV for the Br vacancy (−), 0.60 eV for Br on Rb (−, spin 1/2), 0.61 eV for Sb on Br (−, spin 1/2), 1.14 eV for Sb on F (−, spin 1/2), 1.36 eV for Rb on Sb (−, spin 1/2), 3.56 eV for F on Sb (2−), 3.87 eV for Br on Sb (−, spin 1/2) and 7.38 eV for F on Sb (−, spin 1/2). For the Br vacancy (2−), interstitial Br (2−), F on Rb (4−), a lower form of F on Sb (2−), F on Sb (3−), Br on Rb (4−), Br on Sb (4−), Br on Sb (3−), Rb on F (2−), Rb on F (4−), Rb on Br (2−), Rb on Br (4−), a lower form of Sb on F (2−), Sb on F (4−), Sb on F (3−) and Sb on Br (4−) there is only a rough estimate from PBEsol, by which each would pin the Fermi level later. Interstitial F (−) has 1 Sb at 2.02 Å, 1 F at 2.40 Å and 2 Rb at 2.83 to 2.85 Å, and one F atom has moved 1.2 Å away from it.", "F on Sb (2+), Br on Rb (4+), Br on Sb (2+) and Sb on F (5+) are left out, since each doesn't hold that charge here, and takes electrons from the valence band or from distant atoms. Whether a defect holds a charge was tested only in PBEsol or r²SCAN, so a state that is left out might be held with the Fermi level between r²SCAN's band edge and HSE06's. One of the runs for F on Sb (2+) gave no usable energy, so a cheaper form may have been missed. A hole or an electron in a wide orbital that is made of a band's own states is taken to move with that band's edge from r²SCAN to HSE06. The formation energies above include that change, which is 0.40 eV for F on Sb (−, spin 1/2)."]}, "run_times": {"this_property": ["Our DFT code, r²SCAN single point (12 atoms, 45 k-points): 10 s on 4 vCPUs (Intel Xeon).", "Our DFT code, r²SCAN single point (12 atoms, 168 k-points): 9 s on 16 vCPUs (AMD EPYC).", "Our DFT code, HSE06 single point with band energies (12 atoms, 24 k-points, bands at 5 k-points): 96 s on 16 vCPUs (AMD EPYC).", "Our DFT code, r²SCAN single point with band energies (12 atoms, 84 k-points, bands at 4 k-points): 15 s on 4 vCPUs (Intel Xeon).", "Our DFT code, r²SCAN DFPT Γ-point phonons, permittivity and Born charges with their ground state (12 atoms, 45 k-points, further k-points of its own for the field's response): 31 s on 16 vCPUs (AMD EPYC).", "pydefect, finite-size charge corrections, 169 runs: 2 to 4 s each on 4 vCPUs, summing to 6.6 min.", "Our DFT code, r²SCAN DFPT permittivity and Born charges with their ground state (12 atoms, 45 k-points, further k-points of its own for the field's response): 14 s on 16 vCPUs (AMD EPYC).", "Our DFT code, RPA@r²SCAN dielectric matrix at one q-point with its ground state (12 atoms, 2 k-points, 1,128 empty bands, 150 eV screening cutoff): 17 s on 16 vCPUs (AMD EPYC).", "Our DFT code, DD-RSH-CAM single point (12 atoms, 24 k-points): 51 s on 16 vCPUs (AMD EPYC).", "Our DFT code, DD-RSH-CAM's screened stand-in single point with band energies (12 atoms, 24 k-points, bands at 5 k-points): 94 s on 16 vCPUs (AMD EPYC).", "Its runs, timed or not, include those on the perfect crystal, and any on an element, but not those behind its hull of competing phases."]}}